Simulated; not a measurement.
{"formula": "Pd6InAs", "space_group": "P4/mmm", "property": "optical response and colour of a metal", "method": {"name": "r²SCAN", "program": "dft", "known_error": "In our tests on 21 metals, its reflectance near 633 nm missed the measured one by 4 percentage points in the median, but by 19 to 28 in copper, TiN and AuAl₂, and in an earlier test by 38 in VN."}, "notes": ["The spectrum is that of independent particles, without local fields or spin–orbit coupling. The free electrons' damping isn't calculated, but taken as 0.1 eV. The transitions between bands are smeared by 0.1 eV, and their lifetimes, which would smooth peaks and dips, are left out.", "A reflectance is a flat surface's at normal incidence, and the colour is that of its mirror reflection in daylight. They and ε are means over polarisations. The film is free-standing and has that mean ε, and the sunlight is AM1.5G. The sphere is far smaller than the wavelength, and a value for a range is a mean over photon energy.", "The lowest plasmon is taken as the first energy at which ε₁ rises through zero with an ε₂ under 2, or under 5 if that zero is sharp."], "values": {"unscreened_plasma_energy_of_free_electrons_eV": 2.58, "least_unscreened_plasma_energy_over_polarisations_eV": 2.5, "polarisation_of_plasmon_and_onset": "none, as they are those of the mean ε", "lowest_plasmon_eV": null, "interband_onset_eV": null, "reflectance_percent": {"450 nm": 66, "550 nm": 66, "633 nm": 66, "650 nm": 65}, "permittivity_at_633_nm": {"ε1": -5.6, "ε2": 36}, "interband_ε2": {"0.5 eV": 46, "0.75 eV": 47, "1 eV": 62, "1.25 eV": 44, "1.5 eV": 41, "2 eV": 35, "3 eV": 13, "5 eV": 5.9}, "plasmonic_quality_−ε1/ε2_at_633_nm": 0.15, "colour_CIELAB": {"L*": 85, "a*": 0, "b*": 0, "C*": 0}, "sunlight_absorbed_by_an_opaque_piece_percent": 36, "daylight_through_a_10_nm_film_percent": 14, "width_of_hyperbolic_range_eV": 0.0, "absorption_of_a_small_sphere_in_water_um2_per_um3": {"400 to 700 nm": 12, "700 to 1350 nm": 3.1}, "mean_interband_ε2_from_800_to_2500_nm": 49}, "structure": {"cell": {"a": 3.951, "c": 7.943}, "sites": [["Pd", "1a", 0, 0, 0], ["Pd", "1b", 0, 0, 0.5], ["Pd", "4i", 0, 0.5, 0.2584], ["In", "1c", 0.5, 0.5, 0], ["As", "1d", 0.5, 0.5, 0.5]], "relaxed_in": "r²SCAN", "starting_structure": "a calculated one from the Alexandria database"}, "ground_state": {"method": "r²SCAN", "program": "dft", "energy_above_hull_meV_per_atom": 107, "magnetic_order": "none"}, "notes_on_the_results": {"notes": ["The free electrons' plasma energy is 2.58 eV (2.6 across c and 2.5 along c). The mean ε₁ first rises through zero at 0.30 eV, but with an ε₂ of 66 that is too damped to count as a plasmon. The mean ε has no plasmon up to 24 eV.", "Up to 8 eV, the mean ε₂ of the transitions between bands has a local peak of 62 at 1.0 eV. It is already over 1 at 0.3 eV, the lowest energy that is looked at, so no onset is given.", "At 633 nm, by axis, ε is −8.8 + 34i across c and 0.92 + 41i along c. Depending on the polarisation, it reflects 66% across c and 64% along c, a contrast of 2 points.", "The absorption of a small sphere of it in water has no strong, clear peak between 0.5 and 5 eV, but rises to 85 μm² per μm³ by 5 eV. The sphere's plasmon needs ε₁ near −3.5 and a small ε₂.", "From 1.70 eV to 1.96 eV, ε₁ is negative for one polarisation and positive for another, and that is the widest of several such stretches. But to count as hyperbolic it has to be larger in size than ε₂ in both, and no such range is 0.05 eV wide. Within that stretch it comes nearest at 1.85 eV, where ε is −7.5 + 39i across c and 7.0 + 36i along c."]}, "run_times": {"this_property": ["r²SCAN single point with independent-particle optics (8 atoms, 486 k-points, 138 bands, k·p interpolation between the k-points): 61 s on 4 vCPUs (AMD EPYC)."]}}